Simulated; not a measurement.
{"formula": "Sr5Ru2N6", "space_group": "C2/c", "property": "orbital make-up of the electronic states", "method": {"name": "r²SCAN, with Löwdin's projections of the states", "program": "our DFT code", "known_error": "In our tests on 61 crystals, our DFT code and VASP agreed within 0.05 eV on a centre and 1 point on a share nine times in ten, but another choice of orbitals often changes a share by 10 to 60% of itself, and typically moves a centre by 0.1 eV, or by 0.3 for an early metal's d and 0.7 for a metal's p."}, "notes": ["Our DFT code projects the states on free atoms' orbitals, made orthogonal by Löwdin's method, and our own script averages over energy, so counts and shares are approximate.", "A shell's centre is the mean energy of the middle 80% of its filled states, over all its element's atoms, and its marks are the means around their 10% and 90% points. Its count includes its share of the bonds, so a formally empty shell has one too.", "What a shell has below the lowest energy that is counted, as in the 2s bands of N, O and F, is left out, so its count can be short.", "Energies are from the Fermi level, and states are counted down to −12 eV. A shell may have gaps between its marks, so its centre is a mean and needn't be a level. Weight in a distant band can pull a mark far out, and the centre too.", "Densities of states are of both spins, and are converged to about 5%, except beside narrow peaks and in dips. Those at the Fermi level are averaged over about 0.1 eV, so beside a steep edge they take in its tail.", "The rest of the states lies in shells that aren't named, such as most elements' outer s, or in no orbital, as between the atoms. Most metals' empty p shells aren't projected on, so their neighbours' counts and shares take in part of that weight.", "The empty d shell of Sr is projected on for the shares, and not for the counts.", "The d shell of Sr is wide enough to take in part of the neighbours' states, so its weight at the Fermi level can be too high."], "caution": "The crystal's structure or ground state is in some doubt; see the notes after the results.", "values": {"filled_shells": {"Ru 4d": {"electrons_per_atom": 6.3, "centre_eV": -4.44, "lower_mark_eV": -6.0, "upper_mark_eV": -0.9}, "N 2p": {"electrons_per_atom": 4.4, "centre_eV": -3.84, "lower_mark_eV": -5.8, "upper_mark_eV": -1.7}}, "states_at_the_fermi_level_per_eV_per_atom": 0.43, "mean_states_per_eV_per_atom_in_ranges_from_the_fermi_level": {"−1.5 to 0 eV": 0.3, "−0.3 to 0 eV": 0.48, "0 to 0.3 eV": 0.42, "0 to 1.5 eV": 0.46}, "shares_at_the_fermi_level_percent": {"Ru 4d": 42, "N 2p": 29, "Sr 4d": 23, "the rest": 7}, "states_at_the_fermi_level_per_eV_per_atom_of_its_element": {"Sr 4d": 0.26, "Ru 4d": 1.18, "N 2p": 0.27}}, "structure": {"cell": {"a": 10.433, "b": 6.838, "c": 13.194, "beta": 102.59}, "sites": [["Sr", "4e", 0, 0.1167, 0.25], ["Sr", "8f", 0.0626, 0.2381, 0.9985], ["Sr", "8f", 0.1585, 0.4018, 0.7171], ["Ru", "8f", 0.2316, 0.3993, 0.4424], ["N", "8f", 0.0563, 0.4511, 0.3764], ["N", "8f", 0.1475, 0.0453, 0.6424], ["N", "8f", 0.2073, 0.0372, 0.4208]], "relaxed_in": "r²SCAN", "starting_structure": "a calculated one from the Materials Project"}, "ground_state": {"method": "r²SCAN", "program": "our DFT code", "energy_above_hull_meV_per_atom": 58, "magnetic_order": "none"}, "notes_on_the_results": {"notes": ["Within 1.5 eV of the Fermi level the density of states, per eV and atom and averaged over about 0.1 eV, is highest (0.63) at −1.35 eV. It stays above half of that from −1.48 to −1.23 eV. Unaveraged, it is under 0.002, as in a gap or a very light band, from about −0.77 to −0.42 eV.", "The remaining notes are on the crystal's structure and ground state.", "Started from a learned potential's guess instead, DFT relaxes the crystal into another form, with space group C2/c and 17.33 Å³ per atom, which is 25 meV per atom lower.", "Another structure of this formula, one from the Materials Project in space group C2/c too but with its atoms arranged differently, lies 24 meV per atom below the crystal."]}, "run_times": {"this_property": ["Our DFT code, r²SCAN single point with density of states, 2 runs (26 atoms, 108 k-points, 720-point k-mesh for the density of states): 2.8 min each on 16 vCPUs (Intel Xeon).", "Of these, the runs added for the analysis of the shells (methods run: r²SCAN) used 45 vCPU-minutes.", "Of these, the runs added for the analysis of the Fermi level (methods run: r²SCAN) used 45 vCPU-minutes.", "A calculation may also rest on runs that weren't added for it."]}}